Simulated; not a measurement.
{"formula": "K2Ca6Si4O15", "space_group": "P2/c", "property": "point defect", "of": {"defect": "La on Ca's site", "site": ["Ca", "4g", 0.4898, 0.2342, 0.4194]}, "method": {"name": "DD-RSH-CAM supercell at one k-point, with the atoms held where r²SCAN left them after a search in PBEsol, and corrected for its size", "program": "VASP 6.6.1, with our DFT code for the band gap and the permittivities, and pydefect 0.10.1 for the correction", "known_error": "Seventeen donors' levels were 0.19 eV from measured ones on average, but the six deeper than 0.1 eV were 0.4 off and the worst 1.7."}, "notes": ["VASP then ran DD-RSH-CAM on four of the defect's structures and on the perfect cell, with the atoms held. Those are the states that were stable in r²SCAN or might become so, with any other spin that lay lowest in PBEsol but that neither of the two could hold, and the hybrid hasn't tested any other charge. The valence-band top is the perfect cell's highest level, moved by r²SCAN's step from its k-point to the true top, and the gap of 8.8 eV is DD-RSH-CAM's by our DFT code. DD-RSH-CAM's share of exact exchange falls from 100% at short range to 34% at long range, which is the inverse of the crystal's electronic permittivity, and is half way between at 0.3 Å.", "This La has its usual valence at a charge of +1, so at −1 the last electrons may be trapped on the host's atoms beside it. Only the nearest neighbours are listed, so longer bonds may be left out.", "In our tests on nine oxides of Zn, Cd or main-group metals, DD-RSH-CAM's gap was always wider than the measured one, by 0.7 eV on average. So this gap may be too wide, and levels may lie nearer one edge or both than is given.", "The remaining notes are on the crystal's structure and ground state.", "The gap in r²SCAN is typically 20 to 30% too narrow, by our tests."], "caution": "Some of these results are doubtful; see the notes after them.", "structure": {"cell": {"a": 7.381, "b": 5.544, "c": 17.156, "beta": 90.33}, "sites": [["K", "4g", 0.0265, 0.2474, 0.417], ["Ca", "2e", 0, 0.7034, 0.25], ["Ca", "2f", 0.5, 0.6505, 0.25], ["Ca", "4g", 0.2455, 0.261, 0.5909], ["Ca", "4g", 0.4898, 0.2342, 0.4194], ["Si", "4g", 0.2241, 0.2114, 0.2369], ["Si", "4g", 0.2673, 0.2492, 0.9341], ["O", "2e", 0, 0.2574, 0.25], ["O", "4g", 0.0726, 0.252, 0.8876], ["O", "4g", 0.2464, 0.072, 0.7156], ["O", "4g", 0.2751, 0.0256, 0.9979], ["O", "4g", 0.2732, 0.3903, 0.1646], ["O", "4g", 0.2935, 0.4937, 0.9867], ["O", "4g", 0.3224, 0.3141, 0.3129], ["O", "4g", 0.4473, 0.2075, 0.8806]], "relaxed_in": "r²SCAN", "starting_structure": "a calculated one from the Open Quantum Materials Database"}, "values": {"host_band_gap_eV": 8.76, "stable_charges": null, "transition_levels": [{"charges": "+1/-1", "above_valence_band_eV": null, "below_conduction_band_eV": null}]}, "ground_state": {"method": "r²SCAN", "program": "our DFT code", "energy_above_hull_meV_per_atom": 0, "magnetic_order": "none"}, "notes_on_the_results": {"notes": ["Charges from +1 to −1 were calculated, in a supercell of 108 atoms whose images lie 9.2 Å apart. There, at one mean-value k-point, away from Γ, VASP relaxed 13 defect structures with PBEsol, and then, with r²SCAN, the best at each charge that the defect held. A relaxation stops, often at its first step in the second functional, once it is predicted to gain under 4 meV more in the first or 8 meV in the second, and that gain is counted. One that runs out of steps may have up to 50 meV left. The size correction (after Kumagai and Oba) uses a static permittivity of 8.8 to 10.5 by axis. Of three sites it is on the one that is lowest at a charge of +1, by 0.44 and 0.65 eV in PBEsol. Its other charges were started only there, and on another site its levels may differ. Of the four sites that Ca has, only three were calculated.", "The study in r²SCAN has these doubts. At a charge of 0 the electron settles on La, whose empty 4f levels r²SCAN puts too low, so that charge's energy and levels aren't settled. Whether a charge more negative than 0 is stable isn't known, since that turns on an energy that this method can't give. The hybrid ran only on its structures, so a level beside a charge of 0 isn't settled here either.", "As the Fermi level rises through the gap, the defect's charge seems to go from +1 to −1. (+1/−1) isn't settled, and came out 7.57 eV above the valence-band top and 1.19 eV below the conduction-band bottom. It takes more than one electron at once (negative U), and there the charge 0 lies 0.57 eV higher.", "Counting from the valence-band top, the study from r²SCAN's energies, in HSE06's gap of 6.7 eV, has (+1/0) at 5.17 eV; (0/−1) unsettled at 6.50 eV. That puts (+1/0) 1.49 eV below HSE06's conduction-band bottom. That study's energy at a charge of 0 isn't plain r²SCAN's, whose self-interaction tends to spread a carrier. The trapped electron's energy is taken from its orbital, as calculated in the same structure without that carrier. Not all of that study's levels are settled.", "At a charge of +1, it has 7 O at 2.29 to 2.60 Å, where Ca had 7 O at 2.24 to 2.68 Å. At a charge of −1, it has 7 O at 2.26 to 2.74 Å, where Ca had 7 O at 2.24 to 2.68 Å, and one Si atom has moved 0.8 Å off its site.", "At a charge of −1, DD-RSH-CAM leaves a force of 0.8 eV/Å, net of any in the perfect cell, on an atom, so that state might gain up to some tenths of an eV by relaxing. With self-interaction taken out, the study in r²SCAN traps an electron 1.49 eV from the conduction-band bottom, at a charge of 0. Methods can differ by half an eV or more on such a carrier, even on one structure.", "Where La has a partly filled d or f shell, its levels are less sure, since its structures and spins come from semilocal functionals, and a hybrid too can misplace such a shell. At a charge of −1 the extra electrons spread widely from each of the search's usual starting structures that settled in PBEsol, whose conduction band lies too low. So four distorted starting structures were relaxed again at a k-point where that band lies 0.60 eV higher. The lowest structure that kept those electrons localised was relaxed in r²SCAN at the usual k-point, and kept them there too."]}, "run_times": {"this_property": ["Our DFT code, r²SCAN DFPT permittivity and Born charges with their ground state (54 atoms, 12 k-points, further k-points of its own for the field's response): 1.7 min on 16 vCPUs (Intel Xeon).", "Our DFT code, RPA@r²SCAN dielectric matrix at one q-point with its ground state (54 atoms, 2 k-points, 2,929 empty bands, 100 eV screening cutoff): 7.8 min on 16 vCPUs (Intel Xeon).", "Our DFT code, DD-RSH-CAM single point (54 atoms, 8 k-points): 7.1 min on 16 vCPUs (Intel Xeon).", "Our DFT code, DD-RSH-CAM's screened stand-in single point with band energies (54 atoms, 8 k-points, bands at 3 k-points): 11 min on 16 vCPUs (Intel Xeon).", "Our DFT code, r²SCAN single point (54 atoms, 12 k-points): 25 s on 4 vCPUs (AMD EPYC).", "Our DFT code, HSE06 single point with band energies (54 atoms, 8 k-points, bands at 3 k-points): 7.2 min on 16 vCPUs (AMD EPYC).", "Our DFT code, r²SCAN single point with band energies (54 atoms, 24 k-points, bands at 4 k-points): 17 s on 16 vCPUs (AMD EPYC).", "Our DFT code, r²SCAN DFPT Γ-point phonons, permittivity and Born charges with their ground state (54 atoms, 12 k-points, further k-points of its own for the field's response): 3.1 min on 16 vCPUs (AMD EPYC).", "pydefect, finite-size charge corrections, 21 runs: 3 to 5 s each on 4 vCPUs, summing to 78 s.", "Its runs, timed or not, include those on the perfect crystal, and the semilocal search for the defect's structures."]}}